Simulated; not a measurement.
{"formula": "Ag2Ta4O11", "space_group": "R-3c", "property": "shifts of the vibrations at Γ with pressure", "method": {"name": "harmonic modes at Γ, from force constants by perturbation theory in r²SCAN, in cells with 2% less and more volume, with the shape and atoms relaxed", "program": "The DFT code, with our own scripts for the modes and their slopes", "known_error": "In our tests on 14 insulators without moments, half of 62 measured slopes, all under 10 cm⁻¹ per GPa, were met within 0.4, and nine in ten within 1.1."}, "notes": ["A Grüneisen parameter is −d ln ν/d ln V, and a slope is that times the frequency over the bulk modulus, both at zero pressure and 0 K.", "Under 50 cm⁻¹ neither a Grüneisen parameter nor a slope counts as a value, since a small error in the forces can change them much.", "In our tests, two codes' Grüneisen parameters differed by up to 0.15 for lines above 170 cm⁻¹, and mostly by up to 0.4 for those from 90 to 150, and none under 90 was compared. For a line near 90 cm⁻¹ that pressure softens fast, they were −5.9 and −4.4.", "Polar modes are taken at their transverse frequencies.", "The values leave out spin–orbit coupling.", "The remaining notes are on the crystal's structure and ground state.", "r²SCAN puts Cu's and Ag's filled d levels too high, so such a compound's gap is typically 0.8 to 1.5 eV too narrow, and can close."], "structure": {"cell": {"a": 6.213, "c": 36.957}, "sites": [["Ag", "12c", 0, 0, 0.1707], ["Ta", "6b", 0, 0, 0], ["Ta", "18e", 0.3635, 0, 0.25], ["O", "12c", 0, 0, 0.0932], ["O", "18e", 0.752, 0, 0.25], ["O", "36f", 0.0347, 0.2768, 0.531]], "relaxed_in": "r²SCAN", "starting_structure": "a calculated one from the Materials Project"}, "values": {"highest_mode_slope_cm-1_per_GPa": 5.2, "highest_mode_gruneisen_parameter": 1.11, "least_gruneisen_parameter_of_modes_from_50_cm-1": -2.8, "modes": [{"frequency_cm-1": 45, "symmetry": "Eu", "allowed_in": "infrared", "gruneisen_parameter": null, "slope_cm-1_per_GPa": null, "kinetic_energy_and_motion": "Ag 57%, Ta 41%"}, {"frequency_cm-1": 50, "symmetry": "Eg", "allowed_in": "Raman", "gruneisen_parameter": null, "slope_cm-1_per_GPa": null, "kinetic_energy_and_motion": "Ta 75%"}, {"frequency_cm-1": 55, "symmetry": "Eu", "allowed_in": "infrared", "gruneisen_parameter": 4.1, "slope_cm-1_per_GPa": 1.2, "kinetic_energy_and_motion": "Ag 67%, Ta 30%"}, {"frequency_cm-1": 56, "symmetry": "A2g", "allowed_in": "neither Raman nor infrared", "gruneisen_parameter": 3.3, "slope_cm-1_per_GPa": 1.0, "kinetic_energy_and_motion": "Ag 98%"}, {"frequency_cm-1": 57, "symmetry": "A1g", "allowed_in": "Raman", "gruneisen_parameter": 2.9, "slope_cm-1_per_GPa": 0.9, "kinetic_energy_and_motion": "Ag 99%"}, {"frequency_cm-1": 63, "symmetry": "A1u", "allowed_in": "neither Raman nor infrared", "gruneisen_parameter": 2.3, "slope_cm-1_per_GPa": 0.8, "kinetic_energy_and_motion": "Ag 95%"}, {"frequency_cm-1": 64, "symmetry": "Eg", "allowed_in": "Raman", "gruneisen_parameter": 3.7, "slope_cm-1_per_GPa": 1.3, "kinetic_energy_and_motion": "Ag 85%"}, {"frequency_cm-1": 64, "symmetry": "A2u", "allowed_in": "infrared", "gruneisen_parameter": 2.8, "slope_cm-1_per_GPa": 0.9, "kinetic_energy_and_motion": "Ag 77%, Ta 20%"}, {"frequency_cm-1": 69, "symmetry": "Eu", "allowed_in": "infrared", "gruneisen_parameter": 1.9, "slope_cm-1_per_GPa": 0.7, "kinetic_energy_and_motion": "Ta 54%, Ag 45%"}, {"frequency_cm-1": 72, "symmetry": "Eg", "allowed_in": "Raman", "gruneisen_parameter": 3.7, "slope_cm-1_per_GPa": 1.4, "kinetic_energy_and_motion": "Ag 96%"}, {"frequency_cm-1": 108, "symmetry": "A2u", "allowed_in": "infrared", "gruneisen_parameter": 2.9, "slope_cm-1_per_GPa": 1.7, "kinetic_energy_and_motion": "Ta 50%, O 49%"}, {"frequency_cm-1": 132, "symmetry": "A2g", "allowed_in": "neither Raman nor infrared", "gruneisen_parameter": 0.6, "slope_cm-1_per_GPa": 0.4, "kinetic_energy_and_motion": "Ta 74%, O 25%"}, {"frequency_cm-1": 134, "symmetry": "Eu", "allowed_in": "infrared", "gruneisen_parameter": 0.3, "slope_cm-1_per_GPa": 0.2, "kinetic_energy_and_motion": "Ta 68%, O 25%"}, {"frequency_cm-1": 140, "symmetry": "Eu", "allowed_in": "infrared", "gruneisen_parameter": 1.1, "slope_cm-1_per_GPa": 0.8, "kinetic_energy_and_motion": "Ta 62%, O 34%"}, {"frequency_cm-1": 140, "symmetry": "Eg", "allowed_in": "Raman", "gruneisen_parameter": 0.3, "slope_cm-1_per_GPa": 0.3, "kinetic_energy_and_motion": "Ta 66%, O 28%"}, {"frequency_cm-1": 151, "symmetry": "A1u", "allowed_in": "neither Raman nor infrared", "gruneisen_parameter": 1.0, "slope_cm-1_per_GPa": 0.8, "kinetic_energy_and_motion": "Ta 91%"}, {"frequency_cm-1": 159, "symmetry": "A1g", "allowed_in": "Raman", "gruneisen_parameter": 1.1, "slope_cm-1_per_GPa": 0.9, "kinetic_energy_and_motion": "Ta 93%"}, {"frequency_cm-1": 161, "symmetry": "A2g", "allowed_in": "neither Raman nor infrared", "gruneisen_parameter": -2.8, "slope_cm-1_per_GPa": -2.4, "kinetic_energy_and_motion": "O 95%"}, {"frequency_cm-1": 176, "symmetry": "Eg", "allowed_in": "Raman", "gruneisen_parameter": 1.91, "slope_cm-1_per_GPa": 1.8, "kinetic_energy_and_motion": "Ta 70%, O 30%"}, {"frequency_cm-1": 178, "symmetry": "Eu", "allowed_in": "infrared", "gruneisen_parameter": 0.94, "slope_cm-1_per_GPa": 0.9, "kinetic_energy_and_motion": "Ta 51%, O 49%"}, {"frequency_cm-1": 183, "symmetry": "A1g", "allowed_in": "Raman", "gruneisen_parameter": -1.85, "slope_cm-1_per_GPa": -1.8, "kinetic_energy_and_motion": "O 99%"}, {"frequency_cm-1": 188, "symmetry": "Eu", "allowed_in": "infrared", "gruneisen_parameter": -0.65, "slope_cm-1_per_GPa": -0.7, "kinetic_energy_and_motion": "O 76%, Ta 23%"}, {"frequency_cm-1": 193, "symmetry": "A1u", "allowed_in": "neither Raman nor infrared", "gruneisen_parameter": -0.11, "slope_cm-1_per_GPa": -0.1, "kinetic_energy_and_motion": "Ta 87%"}, {"frequency_cm-1": 197, "symmetry": "A2u", "allowed_in": "infrared", "gruneisen_parameter": -1.15, "slope_cm-1_per_GPa": -1.2, "kinetic_energy_and_motion": "O 90%"}, {"frequency_cm-1": 218, "symmetry": "Eg", "allowed_in": "Raman", "gruneisen_parameter": -0.18, "slope_cm-1_per_GPa": -0.2, "kinetic_energy_and_motion": "O 88%"}, {"frequency_cm-1": 235, "symmetry": "Eu", "allowed_in": "infrared", "gruneisen_parameter": 0.43, "slope_cm-1_per_GPa": 0.6, "kinetic_energy_and_motion": "O 80%, Ta 19%"}, {"frequency_cm-1": 239, "symmetry": "A1u", "allowed_in": "neither Raman nor infrared", "gruneisen_parameter": -0.45, "slope_cm-1_per_GPa": -0.6, "kinetic_energy_and_motion": "O 94%"}, {"frequency_cm-1": 240, "symmetry": "A2g", "allowed_in": "neither Raman nor infrared", "gruneisen_parameter": 1.11, "slope_cm-1_per_GPa": 1.4, "kinetic_energy_and_motion": "Ta 88%"}, {"frequency_cm-1": 252, "symmetry": "A2u", "allowed_in": "infrared", "gruneisen_parameter": 1.52, "slope_cm-1_per_GPa": 2.0, "kinetic_energy_and_motion": "Ta 83%, O 17%"}, {"frequency_cm-1": 255, "symmetry": "Eg", "allowed_in": "Raman", "gruneisen_parameter": 1.38, "slope_cm-1_per_GPa": 1.9, "kinetic_energy_and_motion": "O 80%, Ta 20%"}, {"frequency_cm-1": 289, "symmetry": "A1u", "allowed_in": "neither Raman nor infrared", "gruneisen_parameter": 0.87, "slope_cm-1_per_GPa": 1.3, "kinetic_energy_and_motion": "O 96%"}, {"frequency_cm-1": 298, "symmetry": "Eg", "allowed_in": "Raman", "gruneisen_parameter": 0.52, "slope_cm-1_per_GPa": 0.8, "kinetic_energy_and_motion": "O 97%"}, {"frequency_cm-1": 304, "symmetry": "A2u", "allowed_in": "infrared", "gruneisen_parameter": 1.03, "slope_cm-1_per_GPa": 1.7, "kinetic_energy_and_motion": "Ta 57%, O 42%"}, {"frequency_cm-1": 308, "symmetry": "Eu", "allowed_in": "infrared", "gruneisen_parameter": 1.15, "slope_cm-1_per_GPa": 1.9, "kinetic_energy_and_motion": "O 72%, Ta 28%"}, {"frequency_cm-1": 312, "symmetry": "Eg", "allowed_in": "Raman", "gruneisen_parameter": 1.32, "slope_cm-1_per_GPa": 2.2, "kinetic_energy_and_motion": "O 74%, Ta 26%"}, {"frequency_cm-1": 316, "symmetry": "Eu", "allowed_in": "infrared", "gruneisen_parameter": 0.78, "slope_cm-1_per_GPa": 1.3, "kinetic_energy_and_motion": "O 88%"}, {"frequency_cm-1": 321, "symmetry": "A1g", "allowed_in": "Raman", "gruneisen_parameter": 0.54, "slope_cm-1_per_GPa": 0.9, "kinetic_energy_and_motion": "O 99%"}, {"frequency_cm-1": 332, "symmetry": "A2g", "allowed_in": "neither Raman nor infrared", "gruneisen_parameter": 0.4, "slope_cm-1_per_GPa": 0.7, "kinetic_energy_and_motion": "O 92%"}, {"frequency_cm-1": 349, "symmetry": "Eu", "allowed_in": "infrared", "gruneisen_parameter": 1.19, "slope_cm-1_per_GPa": 2.2, "kinetic_energy_and_motion": "O 77%, Ta 22%"}, {"frequency_cm-1": 353, "symmetry": "A2u", "allowed_in": "infrared", "gruneisen_parameter": 0.72, "slope_cm-1_per_GPa": 1.4, "kinetic_energy_and_motion": "O 94%"}, {"frequency_cm-1": 356, "symmetry": "Eu", "allowed_in": "infrared", "gruneisen_parameter": 0.9, "slope_cm-1_per_GPa": 1.7, "kinetic_energy_and_motion": "O 82%, Ta 18%"}, {"frequency_cm-1": 376, "symmetry": "A2u", "allowed_in": "infrared", "gruneisen_parameter": 0.29, "slope_cm-1_per_GPa": 0.6, "kinetic_energy_and_motion": "O 95%"}, {"frequency_cm-1": 389, "symmetry": "Eg", "allowed_in": "Raman", "gruneisen_parameter": 0.8, "slope_cm-1_per_GPa": 1.7, "kinetic_energy_and_motion": "O 95%"}, {"frequency_cm-1": 404, "symmetry": "A2g", "allowed_in": "neither Raman nor infrared", "gruneisen_parameter": 0.09, "slope_cm-1_per_GPa": 0.2, "kinetic_energy_and_motion": "O 92%"}, {"frequency_cm-1": 410, "symmetry": "Eg", "allowed_in": "Raman", "gruneisen_parameter": 0.92, "slope_cm-1_per_GPa": 2.0, "kinetic_energy_and_motion": "O 99%"}, {"frequency_cm-1": 449, "symmetry": "A1u", "allowed_in": "neither Raman nor infrared", "gruneisen_parameter": 0.21, "slope_cm-1_per_GPa": 0.5, "kinetic_energy_and_motion": "O 98%"}, {"frequency_cm-1": 463, "symmetry": "A1g", "allowed_in": "Raman", "gruneisen_parameter": 0.19, "slope_cm-1_per_GPa": 0.5, "kinetic_energy_and_motion": "O 96%"}, {"frequency_cm-1": 470, "symmetry": "A1u", "allowed_in": "neither Raman nor infrared", "gruneisen_parameter": 0.28, "slope_cm-1_per_GPa": 0.7, "kinetic_energy_and_motion": "O 97%"}, {"frequency_cm-1": 494, "symmetry": "Eu", "allowed_in": "infrared", "gruneisen_parameter": 2.51, "slope_cm-1_per_GPa": 6.6, "kinetic_energy_and_motion": "O 98%; stretches Ta–O"}, {"frequency_cm-1": 496, "symmetry": "Eg", "allowed_in": "Raman", "gruneisen_parameter": 2.34, "slope_cm-1_per_GPa": 6.2, "kinetic_energy_and_motion": "O 98%; stretches Ta–O"}, {"frequency_cm-1": 498, "symmetry": "A2u", "allowed_in": "infrared", "gruneisen_parameter": 1.33, "slope_cm-1_per_GPa": 3.5, "kinetic_energy_and_motion": "O 95%; stretches Ta–O"}, {"frequency_cm-1": 498, "symmetry": "A2g", "allowed_in": "neither Raman nor infrared", "gruneisen_parameter": 0.75, "slope_cm-1_per_GPa": 2.0, "kinetic_energy_and_motion": "O 88%"}, {"frequency_cm-1": 505, "symmetry": "A1g", "allowed_in": "Raman", "gruneisen_parameter": 0.48, "slope_cm-1_per_GPa": 1.3, "kinetic_energy_and_motion": "O 100%"}, {"frequency_cm-1": 519, "symmetry": "Eu", "allowed_in": "infrared", "gruneisen_parameter": 1.98, "slope_cm-1_per_GPa": 5.5, "kinetic_energy_and_motion": "O 98%; stretches Ta–O"}, {"frequency_cm-1": 550, "symmetry": "Eg", "allowed_in": "Raman", "gruneisen_parameter": 1.95, "slope_cm-1_per_GPa": 5.7, "kinetic_energy_and_motion": "O 100%; stretches Ta–O"}, {"frequency_cm-1": 624, "symmetry": "Eu", "allowed_in": "infrared", "gruneisen_parameter": 1.78, "slope_cm-1_per_GPa": 5.9, "kinetic_energy_and_motion": "O 99%; stretches Ta–O"}, {"frequency_cm-1": 628, "symmetry": "A2u", "allowed_in": "infrared", "gruneisen_parameter": 1.84, "slope_cm-1_per_GPa": 6.2, "kinetic_energy_and_motion": "O 100%; stretches Ta–O"}, {"frequency_cm-1": 628, "symmetry": "A2g", "allowed_in": "neither Raman nor infrared", "gruneisen_parameter": 1.83, "slope_cm-1_per_GPa": 6.1, "kinetic_energy_and_motion": "O 100%; stretches Ta–O"}, {"frequency_cm-1": 640, "symmetry": "Eg", "allowed_in": "Raman", "gruneisen_parameter": 1.72, "slope_cm-1_per_GPa": 5.9, "kinetic_energy_and_motion": "O 99%; stretches Ta–O"}, {"frequency_cm-1": 683, "symmetry": "Eu", "allowed_in": "infrared", "gruneisen_parameter": 1.77, "slope_cm-1_per_GPa": 6.5, "kinetic_energy_and_motion": "O 99%; stretches Ta–O"}, {"frequency_cm-1": 689, "symmetry": "Eg", "allowed_in": "Raman", "gruneisen_parameter": 1.74, "slope_cm-1_per_GPa": 6.4, "kinetic_energy_and_motion": "O 99%; stretches Ta–O"}, {"frequency_cm-1": 792, "symmetry": "A1u", "allowed_in": "neither Raman nor infrared", "gruneisen_parameter": 0.95, "slope_cm-1_per_GPa": 4.0, "kinetic_energy_and_motion": "O 97%; stretches Ta–O"}, {"frequency_cm-1": 867, "symmetry": "A2g", "allowed_in": "neither Raman nor infrared", "gruneisen_parameter": 0.94, "slope_cm-1_per_GPa": 4.3, "kinetic_energy_and_motion": "O 96%; stretches Ta–O"}, {"frequency_cm-1": 880, "symmetry": "A1g", "allowed_in": "Raman", "gruneisen_parameter": 0.95, "slope_cm-1_per_GPa": 4.5, "kinetic_energy_and_motion": "O 100%; stretches Ta–O"}, {"frequency_cm-1": 882, "symmetry": "Eu", "allowed_in": "infrared", "gruneisen_parameter": 1.12, "slope_cm-1_per_GPa": 5.3, "kinetic_energy_and_motion": "O 100%; stretches Ta–O"}, {"frequency_cm-1": 883, "symmetry": "Eg", "allowed_in": "Raman", "gruneisen_parameter": 1.11, "slope_cm-1_per_GPa": 5.2, "kinetic_energy_and_motion": "O 100%; stretches Ta–O"}], "bulk_modulus_GPa": 187, "percent_change_of_axes_for_1_percent_of_volume": {"a": 0.33, "c": 0.33}}, "ground_state": {"method": "r²SCAN", "program": "dft", "energy_above_hull_meV_per_atom": 0, "magnetic_order": "none"}, "notes_on_the_results": {"notes": ["A separate calculation of its harmonic spectrum, by frozen waves, found no imaginary mode at its own wavevectors."]}, "run_times": {"this_property": ["r²SCAN relaxation in a fixed cell, 7 runs (34 atoms, 100 k-points): from 15 s (2 steps) to 30 s (5 steps) on 16 vCPUs (AMD EPYC), summing to 2.4 min.", "r²SCAN DFPT Γ-point phonons with their ground state, 3 runs (34 atoms, 49 k-points): 82 s to 2.1 min each on 16 vCPUs (AMD EPYC), summing to 5.0 min.", "Together these used 2.0 vCPU-hours."]}}